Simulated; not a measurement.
{"formula": "Cs2ZnHfS4", "space_group": "Fddd", "property": "relaxed structure and formation energy", "method": {"name": "r²SCAN+rVV10", "program": "dft"}, "notes": ["A learned potential took the relaxation's first steps, and DFT finished it. No distortion of lower symmetry was looked for, except any that an order of spins or orbitals brings, so the crystal may be unstable against one.", "The values with spin–orbit coupling rest on a further run, with no atom moved. All the others leave it out.", "The hull is built from a list of measured and predicted phases of these elements, in the same method. Most of those were relaxed by a learned potential and then loosely by DFT, which in a few left the potential's cell as it was.", "In our tests the cohesive energies of 22 transition metals missed by 0.4 eV per atom on average, and a compound carries its elements' errors in proportion.", "The formation energy is relative to bcc Cs, hcp Zn, hcp Hf and orthorhombic S₈.", "Our list of phases has no other structure of this formula, so none was compared.", "The gap in r²SCAN+rVV10 is typically 20 to 30% too narrow, by our tests."], "values": {"formation_energy_eV_per_atom": -1.521, "energy_above_hull_meV_per_atom": 60, "cohesive_energy_eV_per_atom": 4.3, "band_gap_eV": 3.63, "gap_is_direct": false, "least_direct_gap_eV": 3.67, "density_g_per_cm3": 4.16, "volume_Å3_per_atom": 31.82, "magnetic_order": "none", "formation_energy_with_spin_orbit_eV_per_atom": -1.521, "band_gap_with_spin_orbit_eV": 3.62, "least_direct_gap_with_spin_orbit_eV": 3.67, "dimensions_of_bonding": 3, "is_polar": false, "nearest_neighbours_Å": {"Zn–S": 2.36, "Hf–S": 2.38, "Cs–S": 3.67}, "neighbours": {"Cs": "8 S (2 at 3.67, 4 at 3.69 and 2 at 3.79 Å)", "Zn": "4 S at 2.36 Å and 2 Hf at 2.93 Å [ZnS₄ tetrahedron, angles 104 to 113°]", "Hf": "4 S at 2.38 Å and 2 Zn at 2.93 Å [HfS₄ tetrahedron, angles 103 to 114°]", "S": "1 Zn at 2.36 Å, 1 Hf at 2.38 Å (Zn–S–Hf 77°) and 4 Cs (1 at 3.67, 2 at 3.69 and 1 at 3.79 Å)"}, "lowest_mixture_of_other_formulas": [{"formula": "Cs2HfS3", "space_group": "Cmcm", "share_of_atoms": 0.75, "formation_energy_eV_per_atom": -1.783, "structure_is_by_analogy": true}, {"formula": "ZnS", "space_group": "F-43m", "share_of_atoms": 0.25, "formation_energy_eV_per_atom": -0.973, "structure_is_from": "the Materials Project"}], "energy_above_that_mixture_meV_per_atom": 60}, "structure": {"origin_choice": 2, "cell": {"a": 5.866, "b": 13.95, "c": 24.883}, "sites": [["Cs", "16g", 0.125, 0.125, 0.4478], ["Zn", "8a", 0.125, 0.125, 0.125], ["Hf", "8b", 0.125, 0.125, 0.625], ["S", "32h", 0.123, 0.2798, 0.3227]], "relaxed_in": "r²SCAN+rVV10", "before_relaxation": {"source": "a calculated one from the Alexandria database", "space_group": "Fddd", "origin_choice": 2, "cell": {"a": 5.917, "b": 14.538, "c": 25.705}, "sites": [["Cs", "16g", 0.125, 0.125, 0.4481], ["Zn", "8a", 0.125, 0.125, 0.125], ["Hf", "8b", 0.125, 0.125, 0.625], ["S", "32h", 0.125, 0.2823, 0.3241]]}}, "notes_on_the_results": {"notes": ["Through its 4 S, Zn shares edges with 2 Hf. Through its 4 S, Hf shares edges with 2 Zn. That count leaves out Cs.", "No moments survive from a start with parallel spins.", "The band gap is indirect, from Γ to a point near k = (0.07, 1, 1). The least direct gap lies at Γ. Here k is in the reciprocal axes of the conventional cell."], "on_the_method": {"known_error": "On compounds with a large volume per atom in our tests, it missed measured formation enthalpies by 0.06 eV per atom and volumes by 1.7% on average. Its competing phases and elements may have used any of our builds. Put on one zero, their energies agreed within 0.13 meV per atom in nine of ten, but about one magnetic run in fifty ended in another state."}}, "run_times": {"relaxation_and_ground_state": ["The learned potential PET-MAD, first guess at the structure, which DFT may not use (16 atoms): 9 s on 4 vCPUs (AMD EPYC).", "r²SCAN+rVV10 single point, 2 runs (16 atoms): 13 s (15 k-points) and 29 s (20 k-points, spin-polarised) on 4 vCPUs (Intel Xeon).", "r²SCAN+rVV10 single point (16 atoms, 80 k-points): 13 s on 16 vCPUs (Intel Xeon).", "r²SCAN+rVV10 relaxation (16 atoms, 20 k-points, 5 steps): 12 s on 16 vCPUs (Intel Xeon).", "r²SCAN+rVV10 single point with band energies, 2 runs (16 atoms, 20 k-points): 8 s (bands at 15 k-points) and 22 s (bands at 45 k-points) on 16 vCPUs (Intel Xeon).", "r²SCAN+rVV10 single point with band energies (16 atoms, 20 k-points, bands at 8 k-points): 25 s on 4 vCPUs (Intel Xeon).", "r²SCAN+rVV10+SOC single point with band energies (16 atoms, 15 k-points, bands at 9 k-points): 22 s on 16 vCPUs (AMD EPYC).", "Together these used 26 vCPU-minutes."]}}